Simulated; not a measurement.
{"formula": "Pu2Rh3Si", "space_group": "R-3m", "property": "plasma frequency and Fermi velocity", "method": {"name": "r²SCAN", "program": "The DFT code and BoltzTraP2 26.3.1", "known_error": "In our tests on 28 metals, its plasma frequencies missed the measured ones by 13% in the median and were mostly too high, most of all in the magnets Fe and FeSn, at 1.7 and 2.6 times the measured."}, "notes": ["BoltzTraP2 interpolated the bands from 770 irreducible k-points. The sums over the Fermi surface are at 300 K, without spin–orbit coupling, averaged over magnetic domains. The plasma frequency is Drude's, unscreened. All electrons are taken to have one mean free path λ, which isn't calculated. Correlations that make electrons heavier are left out.", "In reality an actinide's 5f bands are much changed by spin–orbit coupling and by correlation, which are left out, so these figures are only a rough guide wherever those bands reach the Fermi level.", "These are the figures of the magnetic order that is given, and can change much with that order.", "The remaining notes are on the crystal's structure and ground state.", "A partly filled 5f shell has several states in r²SCAN, and a calculation can end in one that is up to 0.1 eV per atom above the lowest, with another gap and another ranking of the magnetic orders. In our tests, r²SCAN's volumes for metals with moments on plutonium ran from 6% too small to 10% too large.", "The ground state's moments on plutonium are the spins alone, without the orbital moments that spin–orbit coupling brings. The real moments on plutonium, and their order, may be quite different, and in many such metals they vanish.", "DFT can miss strong correlation in the 5f bands of plutonium, so the real states at the Fermi level may be quite different.", "r²SCAN can give a metal moments that are too large, or that the real one lacks, and can choose the wrong order."], "caution": "The crystal's structure or ground state is in some doubt; see the notes after the results.", "values": {"plasma_frequency_eV": 2.9, "rms_fermi_velocity_1e5_m_per_s": 2.75, "resistivity_times_mean_free_path_1e-16_ohm_m2": 17.7, "lowest_plasma_frequency_eV": 2.56, "highest_plasma_frequency_eV": 3.49, "resistivity_times_mean_free_path_along_best_axis_1e-16_ohm_m2": 12.9, "resistivity_times_mean_free_path_along_worst_axis_1e-16_ohm_m2": 21.8}, "structure": {"cell": {"a": 5.594, "c": 11.418}, "sites": [["Pu", "6c", 0, 0, 0.3785], ["Rh", "9d", 0.5, 0, 0.5], ["Si", "3a", 0, 0, 0]], "relaxed_in": "r²SCAN", "starting_structure": "a calculated one from the Alexandria database"}, "ground_state": {"method": "r²SCAN", "program": "dft", "energy_above_hull_meV_per_atom": 0, "magnetic_order": "antiferromagnetic"}, "notes_on_the_results": {"notes": ["The plasma frequency is 2.56 eV in the ab plane and 3.49 along c, with a root mean square of 2.90. On their own k-mesh, these sums have 0.73 states per eV and atom at the Fermi level.", "The resistivity times λ is 21.8 × 10⁻¹⁶ Ω m² in the ab plane and 12.9 along c, with a harmonic mean of 17.7.", "The remaining notes are on the crystal's structure and ground state.", "In its magnetic order, a distortion strains the crystal by up to 0.8% and shifts atoms by up to 0.03 Å, which is averaged out in the structure that is given."]}, "run_times": {"this_property": ["r²SCAN single point with band energies, 6 runs (12 atoms, 420 k-points, spin-polarised): from 99 s (bands at 320 k-points) to 5.3 min (bands at 385 k-points) on 16 vCPUs, summing to 23 min.", "BoltzTraP2, band interpolation and Boltzmann transport, 3 runs (12 atoms, 20 bands): from 4 s (112 irreducible k-points) to 8 s (770 irreducible k-points) on 4 vCPUs (AMD EPYC), summing to 17 s.", "Together these used 6.0 vCPU-hours."]}}